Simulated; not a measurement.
{"fragment": "CH3C(CH2)CH3", "formula": "C4H8", "face": "Mo(110)", "about": "Part of a network of reactions for the thermal atomic layer deposition of Mo on itself. The slab was cut from the crystal at rev-vdW-DF2's lattice (a = 3.149 Å), and is 6.7 Å thick, with its lowest 50% of atoms held. In rev-vdW-DF2's tests of this slab with Cl, CO and an adatom, a finer k-mesh than the energies' moved an energy of adsorption by up to 0.03 eV (1.5%), a wider cell (where the site was the same) by 0.02 eV (0.8%), and more held layers by 0.02 eV (0.9%), where the percentages are of those energies' mean size. ", "method": "Plane-wave PAW DFT. rev-vdW-DF2 made the structures and vibrations, from starts that learned potentials proposed, and r²SCAN+rVV10, optB88-vdW and RPBE are single points on those structures. optB88-vdW is close kin to rev-vdW-DF2, so their agreement shows little, and RPBE has no dispersion, so it binds large fragments too weakly. A star marks what is adsorbed. Each fragment is alone in its cell on a clean face, where a film that grows is crowded and rough. Energies are electronic, with no zero-point energy unless they say so. The slab is Mo64, with its lowest 32 atoms held, in a cell of 1.12 nm² by 25 Å, with a dipole correction. Its k-mesh is 2×2 shifted for structures and 3×3 for energies, which are extrapolated from a Gaussian smearing of 0.2 eV. Each energy had a search for lower electronic states. rev-vdW-DF2's also tested for a magnet, and the other methods have spin only where it found one. Free molecules and solids were relaxed in rev-vdW-DF2 too, in cells and meshes of their own, and each method has one cutoff for them and the slab. Atoms count as bonded within 1.22 times the sum of their covalent radii plus 0.1 Å, and hollows of different stacking aren't told apart. Wavenumbers are with the slab held still, so by the reduced mass the stretch of a bond to one of its atoms is too low, by up to about half where that atom is much the lighter.", "search": "The learned potential PET-MAD relaxed 56 starts, which were made by docking it at random sites. It then tried 32 changes to the lowest. Another learned potential relaxed 96 more starts. DFT relaxed 5 of the proposed structures.", "known_errors": ["Against 9 binding energies of H, O and small molecules on Ru, Rh and Ir, derived from measurements, the mean absolute error was 0.33 eV (29% of the mean size) in rev-vdW-DF2, 0.49 (43%) in r²SCAN+rVV10, 0.33 (29%) in optB88-vdW and 0.29 (25%) in RPBE. In rev-vdW-DF2, all of them were too strong. RPBE's error is mostly that of NH₃ and two alkanes, which it binds too weakly or not at all. In rev-vdW-DF2, 7 differences between them of over 0.2 eV (0.61 on average) were 25% off, and 100% had the right sign. So rev-vdW-DF2 missed our pass mark (0.2 eV and 25%, with differences under 50% off and 85% right in sign). Trends between faces are barely tested. No measured case had a halogen, a precursor or a large ligand, or was on Mo or a compound.", "A random 75 early fragments were searched again, about three times as hard and from another seed. In rev-vdW-DF2 that found a state over 0.1 eV lower (3% of a mean formation energy) in 6 of them, by at most 0.8 eV. The larger ones among them had had about 50 to 65 starts on PET-MAD, where later ones have 112."], "adsorption_energy_eV": {"reaction": "CH3C(CH2)CH3(g) → CH3C(CH2)CH3*", "rev-vdW-DF2": -1.6, "r²SCAN+rVV10": -1.81, "optB88-vdW": -1.51, "RPBE": -0.38, "range": "1.43 eV, 108% of their mean size (0.30 eV without RPBE)", "signs": "agree"}, "formation_energy_eV": {"reaction": "4 CH4(g) → CH3C(CH2)CH3* + 4 H2(g)", "rev-vdW-DF2": 1.7, "r²SCAN+rVV10": 1.89, "optB88-vdW": 1.76, "RPBE": 3.3, "range": "1.60 eV, 74% of their mean size (0.19 eV without RPBE)", "signs": "agree"}, "desorption": {"about": "Whole, by detailed balance with an ideal gas, assuming that every collision sticks with no barrier, on 15 sites a nm². It may react sooner. The adsorbate's atoms vibrate harmonically on a rigid slab, with imaginary modes and those under 50 cm⁻¹ raised to that, which understates the entropy of what is loosely bound.", "°C": [200, 300, 400], "rev-vdW-DF2_zero_point_change_on_adsorbing_eV": -0.06, "free_energy_of_adsorption_at_10_Pa_eV": {"rev-vdW-DF2": [-0.33, -0.06, 0.21], "r²SCAN+rVV10": [-0.55, -0.28, 0.0], "optB88-vdW": [-0.25, 0.02, 0.3]}, "log10_rate_constant_per_s": {"rev-vdW-DF2": [0.5, 3.5, 5.5], "r²SCAN+rVV10": [-1.8, 1.6, 3.9], "optB88-vdW": [1.4, 4.2, 6.2], "range": [3.2, 2.6, 2.3]}, "unbound_at_this_structure_or_too_weakly_bound_for_a_rate_in": ["RPBE"]}, "in_rev-vdW-DF2": {"bonded": "C to 3 Mo; H to 1 Mo; C to 1 Mo", "bonds_to_the_slab_Å": {"C1–Mo(s)": [2.34, 2.34, 2.4], "H2–Mo(s)": [2.07], "C4–Mo(s)": [2.22]}, "own_bonds_Å": {"C1–H2": 1.15, "C1–C4": 1.49, "C4–C5": 1.52, "C4–C9": 1.51}, "bader_charge_e": -0.69, "bader_charges_e": {"C1": -0.47, "C4": -0.17, "C5": 0.02, "C9": 0.01}, "work_function_eV": {"clean": 4.84, "with_it": 4.29}, "d_band_centre_of_the_bonded_atoms_when_clean_eV": -0.21, "largest_move_of_a_slab_atom_Å": 0.12, "wavenumbers_cm-1": "60 121 157 211 220 245 301 344 403 444 469 664 758 916 942 956 1003 1028 1109 1173 1200 1275 1332 1347 1375 1415 1421 1446 2426 2600 2692 2869 2871 2937 2993 3001", "poses_and_their_eV_above_it_on_the_structures_mesh": [["C to 3 Mo; H to 1 Mo; C to 1 Mo", 0.0], ["C to 3 Mo; H to 1 Mo (×2); C to 1 Mo", 0.0], ["C to 3 Mo; H to 1 Mo (×2); C to 1 Mo", 0.14], ["C to 2 Mo (×2); H to 1 Mo (×2); C to 1 Mo", 0.23]], "structure_Å": "C1 0.00 0.00 1.72; H2 -0.24 -1.09 2.00; H3 -0.86 0.62 2.13; C4 1.32 0.42 2.28; C5 1.30 1.65 3.18; H6 2.31 2.06 3.30; H7 0.66 2.45 2.78; H8 0.92 1.38 4.19; C9 2.15 -0.70 2.87; H10 2.14 -1.64 2.25; H11 3.20 -0.40 3.02; H12 1.74 -1.03 3.84; Mo(s) -0.32 -1.66 0.02; Mo(s) -1.32 0.95 0.03; Mo(s) 1.46 0.86 0.11"}, "run_times": ["a search for a fragment's poses with the learned potential PET-MAD (76 atoms): 116 s on 16 vCPUs (AMD EPYC).", "relaxations with a learned potential, and not DFT (76 atoms): 10 s on one shared H100.", "rev-vdW-DF2 relaxation of a slab, 6 runs (64 to 76 atoms): 29 to 153 s each on 16 vCPUs (AMD EPYC).", "rev-vdW-DF2 single point on a slab, with a search for lower electronic states, 3 runs (64 to 76 atoms): 20 to 281 s each on 16 vCPUs (AMD EPYC).", "r²SCAN+rVV10 single point on a slab, with a search for lower electronic states, 2 runs (64 to 76 atoms): 135 to 166 s each on 16 vCPUs (AMD EPYC).", "optB88-vdW single point on a slab, with a search for lower electronic states, 2 runs (64 to 76 atoms): 41 to 57 s each on 16 vCPUs (AMD EPYC).", "RPBE single point on a slab, with a search for lower electronic states, 2 runs (64 to 76 atoms): 45 to 52 s each on 16 vCPUs (AMD EPYC).", "rev-vdW-DF2 force constants of an adsorbate by finite differences in the DFT code, 2 runs (76 atoms): 464 to 510 s each on 16 vCPUs (AMD EPYC)."]}